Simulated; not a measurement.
{"defect": "interstitial O", "place": "0.5 Å into the Si from interface 2, the lower (001) face of Si under HfSiO₄", "stack": "HfSiO₄ on Si(001)", "series": ["interstitial O in a stack of HfSiO₄ on Si(001), by its depth at interface 2, the lower (001) face of Si under HfSiO₄"], "model": "The clean cell has 234 atoms and is 10.9 × 10.9 Å in the plane. It repeats 17 Å of Si and 16 Å of amorphous HfSiO₄, with no vacuum. The cell is a periodic stack of 17 Å of Si(001), at its own r²SCAN lattice in the plane, and 16 Å of amorphous HfSiO₄, of about 5.5 g/cm³. The channel's two faces have 24 Si–O and 4 Si–H bonds, and 2 Si–Si between their own atoms. The film has just enough oxygen to close every shell. The learned potentials NEP89 and PET-MAD melted the film and cooled it over about 160 ps, with restraints that kept the faces' chosen bonds, the layers and a small dipole, and kept it from crystallising. It was chosen from several such quenches for a clean gap and a weak field in the channel, in r²SCAN. r²SCAN made and undid 24 defects in it, to let it settle, and relaxed its atoms and its period. A real interface has many local structures, and this is only one model.", "method": "Plane-wave PAW DFT in our DFT code, with waves that fade out about a cutoff of 510 eV and end at 561, the one k-point (¼, ¼, ¼) and 0.01 eV of Gaussian smearing. The meta-GGA r²SCAN and the screened hybrid HSE06 each relaxed all the atoms, at a fixed lattice. The learned potential PET-MAD, which knows no charge, relaxed 72 starts near this site and proposed 18 forms. Rough neutral single points, and then the relaxed states' orbitals, suggested which charges could be stable with the Fermi level between about -1.6 and 2.6 eV on HSE06's scale below. No charge past ±4 was tried, nor past ±2 in a cell that differs from the clean one only by an O atom or an added H. r²SCAN relaxed the likeliest forms, and some that were built by rule, with the charge +2, +1 or 0. In each charge that it held, it also relaxed any new form among the lowest two that another learned potential found from those forms and 32 or more distortions. That search had two rounds, whose starts and forms are counted together, repeats included. The second had more and other distortions, and handed up to twice as many forms to r²SCAN. HSE06 relaxed the lowest of them and further starts, with the charge +1 or 0. Each charge's lowest state was then solved again, in every functional, with a free spin and a search for lower electronic states. A charge counts only if it stays at the defect. Its periodic images are removed by this study's own solution of Komsa and Pasquarello's model, with a Gaussian charge and a fitted dipole between layers of calculated permittivity, lined up at the far atoms. As a check, HSE06 relaxed each state again in a cell of twice the area, without that search. A layer's band edges are calculated apart, in the same functional on a k-mesh, and lined up by the potential at its inner atoms. They are the bulk material's, and lack a thin layer's confinement, though a monolayer's are those of the lone sheet. A crystal's have r²SCAN's shift from spin–orbit coupling, which nothing else has, and a glass's lie in the tails of its bands. No energy has vibrations or temperature.", "known_errors": "Against 10 measured levels of dangling bonds at Si and SiC under SiO₂, HSE06 was 0.58 eV off on average (28% of the gap). That failed our check, as it did no better between like cases than predicting no change. On Si its +1/0 levels were on average 0.31 eV too low (28%), and its 0/−1 levels 0.13 eV too high (12%). On SiC those of a C adatom over a second-layer C, which may not be the measured centre, were 2.01 eV too high (62%). Against 46 measured levels of main-group defects in bulk crystals, placed in the middle of such stacks' channels, HSE06 gave a value for 43, and was 0.13 eV off on average (7% of the gap). That missed our marks, but beat predicting no change between like cases. Against 24 measured levels of transition metals placed likewise, HSE06 was 0.18 eV off on average (13% of the gap). That passed our check. Against 9 measured levels in insulators, which are less surely assigned, HSE06 gave a value for 7, and was 0.54 eV off on average (8% of the insulator's calculated gap), mostly too low. That missed our marks, but beat predicting no change between like cases. Against 36 measured valence offsets at insulators, HSE06 was 0.73 eV off on average (36% of their size), mostly too low. That missed our marks, but beat predicting no change between like cases. HSE06's isotropic hyperfine couplings were a median of 22% from 9 measured ones. That missed our marks, but beat predicting no change between like cases. A 4×4 k-mesh moved r²SCAN's formation energies of seven defects by up to 0.03 eV (about 1%) in a stack on Si that is 12 Å wide, and a Si vacancy's by 0.18 eV (about 5%) in one of 11 Å. The search for forms had one round unless the method says two, and it can miss a lower one, above all in a glass. After one round, a harder search put some charge over 0.1 eV lower in r²SCAN in 18 of 70 random defects, by 0.55 eV on average (19% of those formation energies) and up to 1.3. After two, a third round did so in 8 of 50 others, by 0.47 eV on average (23% of those formation energies) and up to 1.0. A state with fewer than two unpaired electrons had our DFT code's light search for lower electronic states, and its standard one lowered none of 180 such states. In 139 defects, VASP's r²SCAN levels on the same structures differed by 0.02 eV on average (0.8% of the first layer's HSE06 gap).", "notes": ["None of the other charges that were tried gave HSE06 a deep level in that range. This cell can't show a shallow level."], "conventions": "Edges, levels and orbitals count from each functional's own valence edge of Si, where that layer comes nearest to the defect. A formation energy has the Fermi level there, and exchanges atoms with O₂ molecules. Atoms keep their numbers in the clean stack. The near atoms' places count from the defect's centre, with z across the layers. Each is at its periodic image nearest that, so a bond may cross the cell's edge. An IAO charge is an atom's charge in our DFT code's intrinsic atomic orbitals.", "band_edges_eV": {"HSE06": {"Si": {"valence": 0.0, "conduction": 1.13}, "amorphous HfSiO₄": {"valence": -3.33, "conduction": 2.57}}, "HISS": {"Si": {"valence": 0.0, "conduction": 1.41}, "amorphous HfSiO₄": {"valence": -3.78, "conduction": 2.96}}, "TASK": {"Si": {"valence": 0.0, "conduction": 1.0}, "amorphous HfSiO₄": {"valence": -3.08, "conduction": 2.63}}, "r²SCAN": {"Si": {"valence": 0.0, "conduction": 0.76}, "amorphous HfSiO₄": {"valence": -2.79, "conduction": 1.96}}, "G₀W₀ from HSE06, in the bulk crystal, on HSE06's scale, with no like correction to the defect's levels": {"known_error": "G₀W₀'s edges aren't shown to be better than the hybrids'. It has no vertex terms or vibrations, its gap of Si is 1.41 eV, or 26% over the 1.12 measured at room temperature, and a start from r²SCAN made seven crystals' gaps 6 to 15% narrower.", "Si": {"valence": -0.55, "conduction": 0.86}}}, "lowest held charges as the Fermi level rises through the gap of Si": {"HSE06": ["0"], "HISS": ["0"], "TASK": ["0"], "r²SCAN": ["0"]}, "charge_states": [{"charge": "0", "formation_energy_eV": {"HSE06": -4.24, "HISS": -4.61, "r²SCAN": -4.39}, "in_HSE06": {"net_spin_moment_mu_B": 0, "atoms": [{"atom": "O235", "bonds_angstrom": {"Si3": 1.62, "Si14": 1.664}, "bond_angles_degrees": [130.1], "iao_charge": -0.89}, {"atom": "Si3", "bonds_angstrom": {"O121": 1.607, "O235": 1.62, "O117": 1.632, "Si11": 2.338}, "bond_angles_degrees": [101.9, 106.6, 107.4, 108.4, 114.8, 118.1], "iao_charge": 1.46, "iao_charge_in_the_clean_stack": 1.07}, {"atom": "Si14", "bonds_angstrom": {"O235": 1.664, "Si24": 2.328, "Si6": 2.329, "Si17": 2.386}, "bond_angles_degrees": [97.9, 104.1, 108.9, 109.6, 117.7, 118.7], "iao_charge": 0.47, "iao_charge_in_the_clean_stack": -0.16}], "new_bonds_angstrom": {"Si3–O235": 1.62, "Si14–O235": 1.66}, "broken_bonds_angstrom": {"Si3–Si14": 2.98}, "largest_move_of_a_host_atom_angstrom": {"within 5 Å": 0.32, "beyond": 0.16}, "included_correction_for_periodic_images_eV": 0.0, "near_atoms_angstrom": {"O235": [0.0, 0.0, 0.0], "Si3": [1.54, 0.38, -0.32], "Si14": [-0.65, -0.86, 1.27], "O117": [2.37, -1.01, -0.57], "O121": [1.77, 1.15, -1.71], "Si6": [-1.74, -2.5, 0.02], "O173": [-0.66, -0.36, -3.02], "O124": [-2.27, -1.74, -1.33], "Si11": [2.26, 1.79, 1.4], "Si24": [-1.97, 0.55, 2.57], "Si17": [0.81, -2.09, 2.69], "O118": [-0.54, -3.52, -0.44], "Si199": [-1.82, -1.52, -2.86], "Si2": [3.42, -2.05, 0.14], "Si15": [-3.32, 1.93, 1.2], "H126": [-1.93, 3.28, -1.34], "Si19": [0.79, 3.21, 2.57]}}, "change of HSE06's formation energy in a cell of twice the area, eV": -0.11, "higher_forms_without_the_electronic_search": {"r²SCAN": [{"eV_higher": 1.05, "net_spin_moment_mu_B": 0, "new_bonds_angstrom": {"Si15–O235": 1.63, "Si24–O235": 1.64, "O116–Hf179": 2.72}, "broken_bonds_angstrom": {"Si15–Si24": 3.14}}, {"eV_higher": 1.11, "net_spin_moment_mu_B": 0, "new_bonds_angstrom": {"Si14–O235": 1.64, "Si24–O235": 1.64}, "broken_bonds_angstrom": {"Si14–Si24": 3.11}}]}}], "charges_tried_and_not_held": {"HSE06": {"+1": "a hole lay in the stack's own filled states, wholly or in part"}, "r²SCAN": {"+2": "a hole lay in the stack's own filled states, wholly or in part", "+1": "a hole lay in the stack's own filled states, wholly or in part"}}, "agreement_of_the_functionals": {"formation_energies_of_one_sign": "1 of 1"}, "run_times": ["r²SCAN relaxation in our DFT code (234 atoms): 97 s on 16 vCPUs (AMD EPYC).", "search of the defect's forms with the learned potential PET-MAD, 2 runs (235 atoms): 256 to 333 s each on 16 vCPUs (Intel Xeon).", "r²SCAN single point with a search for lower states in our DFT code (234 atoms): 191 s on 16 vCPUs (AMD EPYC).", "r²SCAN rough single points on the proposed forms in our DFT code, 4 runs (235 atoms): 39 to 153 s each on 16 vCPUs (AMD EPYC 9755, Intel Xeon 6975P-C).", "r²SCAN relaxation in our DFT code, 9 runs (234 to 235 atoms): 12 to 24 s each on one H100.", "relaxations with a learned potential, and not DFT, 2 runs (235 atoms): 8 to 12 s each on one shared H100.", "r²SCAN single point with a search for lower states in our DFT code (235 atoms): 15 s on one H100.", "HSE06 relaxation in our DFT code (234 atoms): 419 s on 16 vCPUs (AMD EPYC).", "HSE06 single point with a search for lower states in our DFT code (234 atoms): 46 s on one H200.", "HSE06 relaxation in our DFT code, 3 runs (235 to 469 atoms): 16 to 42 s each on one H100.", "HSE06 single point with a search for lower states in our DFT code (235 atoms): 49 s on one H100.", "HISS single point with a search for lower states in our DFT code, 2 runs (234 to 235 atoms): 66 to 94 s each on one H100.", "TASK single point with a search for lower states in our DFT code (235 atoms): 16 s on one H100.", "TASK single point with a search for lower states in our DFT code (234 atoms): 209 s on 16 vCPUs (AMD EPYC).", "HSE06 relaxation in our DFT code (468 atoms): 43 s on one H200."]}